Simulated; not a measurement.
{"formula": "CsRbSiSe3", "space_group": "C2/m", "property": "relaxed structure and formation energy", "method": {"name": "r²SCAN+rVV10", "program": "dft"}, "notes": ["A learned potential took the relaxation's first steps, and DFT finished it. No distortion of lower symmetry was looked for, except any that an order of spins or orbitals brings, so the crystal may be unstable against one.", "The hull is built from a list of measured and predicted phases of these elements, in the same method. Most of those were relaxed by a learned potential and then loosely by DFT, which in a few left the potential's cell as it was.", "A label such as Se1 counts that element's sites, in the structure's order.", "The formation energy is relative to bcc Cs, bcc Rb, diamond Si and trigonal Se.", "The gap in r²SCAN+rVV10 is typically 20 to 30% too narrow, by our tests."], "structure": {"cell": {"a": 13.681, "b": 7.24, "c": 9.882, "beta": 122.18}, "sites": [["Cs", "4i", 0.0853, 0, 0.3655], ["Rb", "4i", 0.3047, 0, 0.1829], ["Si", "4i", 0.3884, 0, 0.8232], ["Se", "4g", 0, 0.261, 0], ["Se", "4i", 0.2132, 0, 0.786], ["Se", "4i", 0.3978, 0, 0.6057]], "relaxed_in": "r²SCAN+rVV10", "before_relaxation": {"source": "a calculated one, made by putting other elements into a structure from the Materials Project or the Crystallography Open Database and relaxing it with the learned potential PET-OMat", "space_group": "C2/m", "cell": {"a": 14.354, "b": 7.41, "c": 10.389, "beta": 124.38}, "sites": [["Cs", "4i", 0.0856, 0, 0.3666], ["Rb", "4i", 0.3119, 0, 0.1773], ["Si", "4i", 0.3877, 0, 0.8266], ["Se", "4g", 0, 0.2642, 0], ["Se", "4i", 0.2157, 0, 0.7842], ["Se", "4i", 0.3936, 0, 0.6154]]}}, "values": {"formation_energy_eV_per_atom": -1.159, "energy_above_hull_meV_per_atom": 9, "cohesive_energy_eV_per_atom": 3.58, "band_gap_eV": 2.5, "gap_is_direct": false, "least_direct_gap_eV": 2.64, "density_g_per_cm3": 3.88, "volume_Å3_per_atom": 34.52, "magnetic_order": "none", "dimensions_of_bonding": 3, "is_polar": false, "nearest_neighbours_Å": {"Si–Se": 2.22, "Rb–Se": 3.42, "Cs–Se": 3.52}, "neighbours": {"Cs": "7 Se at 3.52 to 3.67 Å", "Rb": "7 Se at 3.42 to 4.02 Å [2 more Se at 4.31 Å]", "Si": "4 Se (2 at 2.22 and 2 at 2.35 Å) [SiSe₄ tetrahedron, angles 95 to 117°]", "Se1": "2 Si at 2.35 Å (85° apart), 2 Cs at 3.67 Å and 2 Rb at 4.02 Å", "Se2": "1 Si at 2.22 Å, 3 Rb (1 at 3.42 and 2 at 3.65 Å) and 2 Cs at 3.52 and 3.55 Å", "Se3": "1 Si at 2.22 Å, 2 Rb at 3.45 and 3.66 Å and 3 Cs (1 at 3.62 and 2 at 3.63 Å)"}, "shortest_distances_of_other_pairs_Å": {"Si–Si": 3.19}, "lowest_mixture_of_other_formulas": [{"formula": "Cs2SiSe3", "space_group": "C2/m", "share_of_atoms": 0.5, "formation_energy_eV_per_atom": -1.188, "structure_is_by_analogy": true}, {"formula": "Rb2SiSe3", "space_group": "C2/m", "share_of_atoms": 0.5, "formation_energy_eV_per_atom": -1.146, "structure_is_by_analogy": true}], "energy_above_that_mixture_meV_per_atom": 8}, "notes_on_the_results": {"notes": ["Through its 4 Se, Si shares an edge with 1 Si. That count leaves out Cs and Rb.", "The crystal lies 9 meV per atom above another structure of this formula, one from OQMD in space group C2/m too but with its atoms arranged differently. That structure has a formation energy of −1.169 eV per atom and 34.4 Å³ per atom, and is listed with 12 atoms in its primitive cell. On its own mesh of k-points, that structure's gap is 2.5 eV in r²SCAN+rVV10.", "No moments survive from a start with parallel spins.", "The band gap is indirect, from Γ to the zone-boundary point k = (1, 0, −0.5). The least direct gap lies at the zone-boundary point k = (1, 0, −0.5). Here k is in the reciprocal axes of the conventional cell."], "on_the_method": {"known_error": "On compounds with a large volume per atom in our tests, it missed measured formation enthalpies by 0.06 eV per atom and volumes by 1.7% on average. Its competing phases and elements may have used any of our builds. Put on one zero, their energies agreed within 0.13 meV per atom in nine of ten, but about one magnetic run in fifty ended in another state."}}, "run_times": {"relaxation_and_ground_state": ["The learned potential PET-MAD, first guess at the structure, which DFT may not use (12 atoms): 10 s on 4 vCPUs (Intel Xeon).", "r²SCAN+rVV10 single point (12 atoms, 30 k-points, spin-polarised): 31 s on 4 vCPUs (Intel Xeon).", "r²SCAN+rVV10 single point (12 atoms, 100 k-points): 9 s on 16 vCPUs (Intel Xeon).", "r²SCAN+rVV10 relaxation (12 atoms, 30 k-points, 7 steps): 7 s on 16 vCPUs (AMD EPYC).", "r²SCAN+rVV10 single point with band energies, 3 runs (12 atoms, 30 k-points): from 4 s to 11 s (both of those: bands at 22 k-points) on 16 vCPUs, summing to 20 s.", "r²SCAN+rVV10 single point with band energies (12 atoms, 30 k-points, bands at 6 k-points): 18 s on 4 vCPUs (Intel Xeon).", "Together these used 14 vCPU-minutes."]}}